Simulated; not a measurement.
{"formula": "Sr2Cu(BO3)2", "space_group": "C2/m", "property": "a calculation that gave no result", "of": {"calculation": "magnetocrystalline anisotropy", "settings": {"functional": "r2SCAN", "self-consistent": false}}, "method": {"name": "magnetocrystalline anisotropy, for the crystal as relaxed in r²SCAN+U (U = 3 eV on Cu)", "program": "dft"}, "notes": ["The remaining notes are on the crystal's structure and ground state.", "In our tests on ten oxides and oxychlorides of divalent Cu, the gap in r²SCAN with a U missed measured ones by 0.4 eV on average, and was from 1.0 too narrow to 0.4 too wide.", "r²SCAN+U can choose the wrong magnetic order, or give one to a crystal that really has none."], "structure": {"cell": {"a": 9.834, "b": 4.993, "c": 5.886, "beta": 115.84}, "sites": [["Sr", "4i", 0.1992, 0, 0.6943], ["Cu", "2a", 0, 0, 0], ["B", "4i", 0.4719, 0, 0.2344], ["O", "4i", 0.3222, 0, 0.1702], ["O", "8j", 0.0539, 0.263, 0.271]], "relaxed_in": "r²SCAN+U (U = 3 eV on Cu)", "starting_structure": "a calculated one from the Alexandria database"}, "ground_state": {"method": "r²SCAN+U", "program": "dft", "energy_above_hull_meV_per_atom": 6, "magnetic_order": "antiferromagnetic"}, "notes_on_the_results": {"notes": ["The anisotropy is not settled, since second variation couldn't be solved, and self-consistent runs alone aren't made for an order of so low a symmetry. The finest k-mesh has 40 points, with a smearing of 0.05 eV.", "The remaining notes are on the crystal's structure and ground state.", "The crystal lies 6 meV per atom above another structure of this formula, a measured one (COD 1510650) in space group P2_1/c."]}, "run_times": {"this_calculation": ["r²SCAN single point with force-theorem magnetic anisotropy, stopped by an error (22 atoms, 40 k-points, spin-polarised): 45 s on 16 vCPUs (AMD EPYC).", "r²SCAN single point (22 atoms, 40 k-points, spin-polarised): 21 s on 16 vCPUs (AMD EPYC).", "pymatgen, Ewald sums of magnetic dipoles: 1 s on 4 vCPUs (Intel Xeon).", "Together these used 18 vCPU-minutes."]}}